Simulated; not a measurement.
{"property": "formation energy and charge levels of a defect in a 2D semiconductor or insulator", "host": "monolayer InSe (GaSe type)", "formula": "InSe", "defect": "Ag on a site of In beside a vacancy on a site of Se", "symbol": "Ag_In–v_Se", "series": ["Atoms on a site of In, beside a vacancy on a site of Se, in monolayer InSe, with what is put in changing", "Monolayers with Ag on the site of a cation beside a vacancy on the site of an anion, with the host changing"], "method": "Plane-wave PAW DFT in our DFT code, on a free-standing monolayer that repeats only in its plane, with no symmetry and no vibrations. r²SCAN+rVV10 made 93 rough relaxations in a cell of 36 sites at one k-point, from different sites, remade bonds, random moves and net spins, and from the lowest neutral shapes among 120 relaxations in a learned potential. The search had no starts from the learned potential PET-MAD. In 3,051 other cases its starts gave a neutral form over 0.1 eV (4% of a typical gap) below the other first starts' in 1.0%, and such a form of another defect in 2.4%. That test covered only neutral states. r²SCAN+rVV10 relaxed the lowest few at each charge in the main cell of 144 sites at Γ, and HSE06, which has no dispersion here, relaxed the lowest few of those, and each charge's shape at the next. r²SCAN+rVV10 also tried HSE06's lowest. rev-vdW-DF2 relaxed only r²SCAN+rVV10's lowest, or failing that HSE06's. Each of these three functionals has its own lattice, which is held. Forces were brought under 0.025 eV/Å. The charges from −2 to +2 were tried. The screened hybrid is a single point on HSE06's structure. It is r²SCAN with a share of exact exchange that follows the sheet's calculated screening, from 14% at short range to 100% at long range. Spin–orbit coupling is only in the values that name it, which are single points with any moment along the normal. Each listed charge's lowest state in the main cell was tested by our DFT code's search for lower electronic states. A charged cell is corrected to a lone defect by our own form of the dielectric-slab correction (after Komsa and others, Phys. Rev. X 4, 031044), with r²SCAN+rVV10's static polarisabilities and the far atoms' potentials.", "lab_check_and_known_error": "This kind missed its lab check for levels, sites and ionisation energies, and passed it for the type of doping. The levels were measured by tunnelling in Mo and W dichalcogenides on substrates, while these sheets are free, and are themselves uncertain by 0.1 to 0.35 eV. With spin–orbit shifts added, HSE06's one-electron levels missed 21 measured depths by 0.30 eV on average (14% of the gap, against a mark of 10%), mostly by being shallower, and ordered 87% of clearly different pairs rightly. Its charge transition levels missed 12 by 0.29 eV (15%), the screened hybrid's by 0.27 (14%), and both ordered only 55% rightly. HSE06 had the measured type of doping in 24 of 26 cases, and the site, shape or spin in 10 of 14, some of them measured on thicker crystals, and two hosts' ionisation energies missed by 3% on average. Before doubtful measurements were set aside those were 25 of 29, 10 of 15 and, for three hosts, 6%. No formation energy was checked against a measurement. In r²SCAN+rVV10, and mostly in Mo and W dichalcogenides, a cell about twice as large moved formation energies and levels by 0.02 eV on average (under 1% of the mean energy or gap), though a shallow carrier's can move by 0.2. In that functional VASP repeated 49 formation energies to 0.02 eV on average (0.7% of their mean size), and 99 levels to under 0.01 eV (0.3% of the gap). In 59 cases from across this kind, a search with three times the starts found an HSE06 state that was over 0.1 eV lower (4% of a typical gap) at 10 of 195 charges, by up to 0.85 eV, though at none in a Mo or W dichalcogenide.", "definitions": "A defect counts as named while its guests stay near their sites and no other atom leaves its own by most of a bond. Other defects of the same atoms, such as swaps, weren't searched in full. Charge transition levels are thermodynamic, between the lowest shapes and spins found at each charge, and include the weakly screened energy of charging a sheet in vacuum. Of the band gaps, only the screened hybrid's and G₀W₀'s have that energy too, so a level just beyond another method's edge (a negative depth) can be inside a free sheet's gap. The screened hybrid's depths can be a few tenths of an eV too large, as its gap is mostly wider than G₀W₀'s and lacks spin–orbit coupling. A substrate or a dielectric would narrow the gap, and make donors and acceptors shallower. A carrier spreads over the cell if its mean weight on the outer half of the atoms is over 60% of that on all. A charge that is only such a carrier isn't counted, and a method that doesn't hold a charge has no value for its levels. A defect that is positive at mid-gap acts as a donor, and one that is negative as an acceptor, while a neutral one may still be a deep trap. There two charges are given where a level lies within 0.1 eV, and a neutral defect's spread carrier counts as given up. The screening length is 2π times the in-plane polarisability. One-electron levels are Kohn–Sham eigenvalues above that method's valence band, aligned by the far atoms with no charge correction. They're among the ten bands on either side of the last filled one, less those that spread over the cell. Without spin or spin–orbit coupling each holds two electrons. HSE06's solid reservoirs have r²SCAN+rVV10's cells, which are scaled to its own minimum unless they hold layers, chains or molecules. In a limit that is rich in one of the host's elements, the monolayer sets the other's, and no further compound is considered. A method in which the monolayer is unstable against its elements has no such limits. Heights count from the bent sheet, and nearest atoms are in Å from the defect's middle, with z along the normal. Moments are Hirshfeld's. A small v is a vacancy.", "notes": ["Ag_In–v_Se(+1) is counted, in r²SCAN+rVV10 and the runs that start from it, with another shape. There: One Se lies 1.46 Å inwards and 0.69 Å sideways from a site of Se, with 1 Ag at 2.65 Å and 3 In at 2.70, 2.75 and 2.86 Å. One Ag lies 0.42 Å outwards and 1.18 Å sideways from a site of In, with 2 Se at 2.65 and 2.71 Å and 2 In at 2.75 and 2.90 Å. From it, that site's other neighbours are 1 In at 3.51 Å. A site of Se is empty, and around it In–In is 3.62 Å, against 4.01 Å in the perfect sheet. The sheet bends by 0.3 Å across the cell.", "Ag_In–v_Se(-2) is counted, in r²SCAN+rVV10 and the runs that start from it, with another shape. There: One Ag lies 0.07 Å outwards and 0.49 Å sideways from a site of In, with 3 In at 2.70 and 3.04 (×2) Å and 2 Se at 2.74 Å. A site of Se is empty, and around it In–In is 3.02 Å, against 4.01 Å in the perfect sheet. The two sites are 2.64 Å apart. Of the host's atoms, these have drawn together: In–In from 4.01 to 3.02 Å.", "In HSE06 and the screened hybrid the charge +2 is stable over less than 0.15 eV, which is within the method's error.", "In HSE06 the charge -2 is stable over less than 0.15 eV, which is within the method's error."], "host_values": {"lattice_constants_Å": {"HSE06": [4.039], "r²SCAN+rVV10": [4.007], "rev-vdW-DF2": [4.049]}, "bonds_in_HSE06_Å": {"In–Se": [2.65], "In–In": [2.8]}, "band_gap_eV": {"HSE06": 2.27, "screened hybrid": 3.18, "r²SCAN+rVV10": 2.07, "rev-vdW-DF2": 1.46, "r²SCAN+rVV10 with spin–orbit coupling": 2.05, "G₀W₀ from r²SCAN, on HSE06's structure": 3.02}, "valence_band_from_the_vacuum_eV": {"HSE06": -6.43, "screened hybrid": -6.95, "r²SCAN+rVV10": -6.27, "rev-vdW-DF2": -6.16, "r²SCAN+rVV10 with spin–orbit coupling": -6.24}, "static_screening_length_in_r²SCAN+rVV10_Å": 40.1, "carriers_trapped_by_the_perfect_sheet": {"about": "In the same cells and methods, the sheet with no defect was searched for a pair of holes or of electrons that traps itself, from joined atoms and broken bonds, and in HSE06 for a single carrier, from a few distortions. A positive depth means that they are lower trapped than in the band, and a negative one that the state is metastable. No barrier to trapping was calculated, and none of this was checked against a measurement.", "states": [{"carriers": "a hole", "structure_in_HSE06": "No bond is made or broken. The largest moment is 0.09 μB, on Se.", "transition": "(+1/0)", "above_the_valence_band_eV": {"HSE06": -0.24, "screened hybrid": 0.2}}, {"carriers": "two holes", "structure_in_HSE06": "One In lies 1.09 Å outwards from a site of In, with 3 Se at 2.52 Å. One In lies 1.09 Å outwards from a site of In, with 3 Se at 2.52 Å. Those two sites are 2.80 Å apart, one above the other.", "transition": "(+2/0)", "above_the_valence_band_eV": {"HSE06": -0.41, "screened hybrid": -0.05, "r²SCAN+rVV10": -0.74}}]}, "formation_energy_eV_per_formula_unit": {"HSE06": -1.29, "r²SCAN+rVV10": -1.2, "rev-vdW-DF2": -0.89}}, "formation_energy_when_neutral_eV": {"from fcc Ag, solid In (I4/mmm) and solid Se (P3_121)": {"HSE06": 3.44, "r²SCAN+rVV10": 3.54, "rev-vdW-DF2": 2.94}, "on the two limits": "They are lower bounds, since a guest's own compounds with the host's elements may form first, which can raise them by several eV.", "In-rich, with Ag from fcc Ag": {"HSE06": 2.15, "r²SCAN+rVV10": 2.34, "rev-vdW-DF2": 2.05}, "Se-rich, with Ag from fcc Ag": {"HSE06": 2.15, "r²SCAN+rVV10": 2.34, "rev-vdW-DF2": 2.05}}, "energy_to_part_it_into_its_two_neutral_defects_eV": {"HSE06": 0.77, "r²SCAN+rVV10": 0.93, "rev-vdW-DF2": 0.79}, "charge_with_the_Fermi_level_at_mid_gap": {"HSE06": "0", "screened hybrid": "0", "r²SCAN+rVV10": "0", "rev-vdW-DF2": "0"}, "charges_stable_within_the_gap": {"HSE06": [2, 1, 0, -1, -2], "screened hybrid": [2, 1, 0, -1, -2]}, "charge_transition_levels": [{"transition": "(+2/+1)", "caution": "Some of these results are doubtful; see the notes after them.", "from_the_vacuum_eV": {"HSE06": -6.35, "screened hybrid": -6.57, "r²SCAN+rVV10": -6.73, "rev-vdW-DF2": -6.65, "r²SCAN+rVV10 with spin–orbit coupling": -6.74}, "above_the_valence_band_eV": {"HSE06": 0.08, "screened hybrid": 0.38, "r²SCAN+rVV10": -0.46, "rev-vdW-DF2": -0.49, "r²SCAN+rVV10 with spin–orbit coupling": -0.5}, "below_the_conduction_band_eV": {"HSE06": 2.19, "screened hybrid": 2.8, "r²SCAN+rVV10": 2.53, "rev-vdW-DF2": 1.95, "r²SCAN+rVV10 with spin–orbit coupling": 2.54}, "notes_on_the_results": {"caution": ["In the screened hybrid the perfect sheet's own level for trapped holes is deeper than this one or within 0.2 eV of it, so in this step the defect holds them little better, if at all. At the charge +1, r²SCAN+rVV10 has another shape or spin than HSE06, and rev-vdW-DF2 starts from that."]}}, {"transition": "(+1/0)", "caution": "Some of these results are doubtful; see the notes after them.", "from_the_vacuum_eV": {"HSE06": -6.16, "screened hybrid": -6.23, "r²SCAN+rVV10": -6.29, "rev-vdW-DF2": -6.25, "r²SCAN+rVV10 with spin–orbit coupling": -6.27}, "above_the_valence_band_eV": {"HSE06": 0.27, "screened hybrid": 0.72, "r²SCAN+rVV10": -0.02, "rev-vdW-DF2": -0.09, "r²SCAN+rVV10 with spin–orbit coupling": -0.03}, "below_the_conduction_band_eV": {"HSE06": 1.99, "screened hybrid": 2.46, "r²SCAN+rVV10": 2.09, "rev-vdW-DF2": 1.55, "r²SCAN+rVV10 with spin–orbit coupling": 2.08}, "notes_on_the_results": {"caution": ["At the charge +1, r²SCAN+rVV10 has another shape or spin than HSE06, and rev-vdW-DF2 starts from that."]}}, {"transition": "(0/-1)", "from_the_vacuum_eV": {"HSE06": -4.68, "screened hybrid": -4.8, "r²SCAN+rVV10": -4.77, "rev-vdW-DF2": -4.84, "r²SCAN+rVV10 with spin–orbit coupling": -4.77}, "above_the_valence_band_eV": {"HSE06": 1.75, "screened hybrid": 2.14, "r²SCAN+rVV10": 1.5, "rev-vdW-DF2": 1.32, "r²SCAN+rVV10 with spin–orbit coupling": 1.47}, "below_the_conduction_band_eV": {"HSE06": 0.52, "screened hybrid": 1.04, "r²SCAN+rVV10": 0.57, "rev-vdW-DF2": 0.15, "r²SCAN+rVV10 with spin–orbit coupling": 0.58}}, {"transition": "(-1/-2)", "caution": "Some of these results are doubtful; see the notes after them.", "from_the_vacuum_eV": {"HSE06": -4.26, "screened hybrid": -4.29, "r²SCAN+rVV10": -4.18, "rev-vdW-DF2": -4.29, "r²SCAN+rVV10 with spin–orbit coupling": -4.17}, "above_the_valence_band_eV": {"HSE06": 2.17, "screened hybrid": 2.65, "r²SCAN+rVV10": 2.09, "rev-vdW-DF2": 1.87, "r²SCAN+rVV10 with spin–orbit coupling": 2.07}, "below_the_conduction_band_eV": {"HSE06": 0.09, "screened hybrid": 0.52, "r²SCAN+rVV10": -0.02, "rev-vdW-DF2": -0.41, "r²SCAN+rVV10 with spin–orbit coupling": -0.02}, "notes_on_the_results": {"caution": ["At the charge -2, r²SCAN+rVV10 has another shape or spin than HSE06, and rev-vdW-DF2 starts from that."]}}], "agreement_of_the_methods": "HSE06, r²SCAN+rVV10 and rev-vdW-DF2 agree on the sign of the formation energy from the elements, and span 0.60 eV, or 17% of the largest. HSE06, screened hybrid, r²SCAN+rVV10 and rev-vdW-DF2 agree on its charge at mid-gap. From the vacuum, the 4 functionals' (+2/+1) levels span 0.38 eV, or 17% of HSE06's gap. From the vacuum, the 4 functionals' (+1/0) levels span 0.13 eV, or 6% of HSE06's gap. From the vacuum, the 4 functionals' (0/-1) levels span 0.16 eV, or 7% of HSE06's gap. From the vacuum, the 4 functionals' (-1/-2) levels span 0.11 eV, or 5% of HSE06's gap.", "states": [{"charge": 2, "method": "HSE06", "net_spin_μB": 0, "structure": "One Se lies 1.52 Å inwards and 0.62 Å sideways from a site of Se, with 1 Ag at 2.45 Å and 3 In at 2.68, 2.80 and 2.91 Å. One Ag lies 1.06 Å outwards and 0.72 Å sideways from a site of In, with 2 Se at 2.45 Å. From it, that site's other neighbours are 1 In at 3.96 Å. A site of Se is empty, and around it In–In is 5.05 Å, against 4.04 Å in the perfect sheet. The sheet bends by 0.5 Å across the cell.", "Bader_charges_e": ["Se -0.82", "Ag +0.26"], "one_electron_levels_in_the_gap_eV": {"HSE06": ["1.88: empty, 70% on In, 28% on Se"], "r²SCAN+rVV10 with spin–orbit coupling": ["1.44 (×2): empty", "1.91 (×2): empty", "1.94 (×2): empty", "2.03 (×2): empty"]}, "charge_correction_eV": 2.69, "nearest_atoms": ["Se -0.94 -0.68 1.02", "Ag 0.99 -0.60 2.53", "Se 3.17 -1.39 3.29", "In 0.24 -0.21 -1.34", "In -3.57 0.25 0.88", "In -1.27 -3.56 0.98", "In 3.14 3.75 1.42", "In -1.90 3.85 1.08", "In 2.82 -3.47 1.68", "Se -3.28 -4.46 2.44", "Se -5.25 -1.08 2.39", "In 4.78 -0.02 1.76", "Se 0.56 -4.54 2.61", "Se -1.39 5.83 2.65", "In -3.60 0.06 -1.90", "Se -3.42 2.33 2.50", "Se -1.52 -1.20 -2.97", "Se 2.67 5.91 2.76", "In -1.43 -3.61 -1.79"], "next_states_found": [{"higher_by_eV": {"HSE06": 0.29}, "net_spin_μB": 0, "structure": "One Ag lies 0.87 Å inwards and 0.90 Å sideways from a site of In, with 3 Se at 2.59 and 2.67 (×2) Å and 1 In at 2.84 Å. A site of Se is empty, and around it In–In is 4.96 Å, against 4.04 Å in the perfect sheet. The two sites are 2.64 Å apart. The sheet bends by 0.3 Å across the cell."}, {"higher_by_eV": {"HSE06": 0.43}, "net_spin_μB": 0, "structure": "One Ag lies 0.08 Å outwards and 0.57 Å sideways from a site of In, with 2 Se at 2.45 Å and 1 In at 3.00 Å. A site of Se is empty, and around it In–In is 5.11 Å, against 4.04 Å in the perfect sheet. The two sites are 2.64 Å apart."}]}, {"charge": 1, "method": "HSE06", "net_spin_μB": 1, "structure": "One Ag lies 0.05 Å outwards and 0.44 Å sideways from a site of In, with 2 Se at 2.54 Å and 1 In at 2.77 Å. A site of Se is empty, and around it In–In is 4.95 Å, against 4.04 Å in the perfect sheet. The two sites are 2.64 Å apart.", "largest_moments_μB": ["In 0.27", "Ag 0.17", "Se 0.11", "Se 0.11", "Se 0.10", "Se 0.10", "Se 0.08"], "Bader_charges_e": ["Ag +0.08"], "one_electron_levels_in_the_gap_eV": {"HSE06": ["0.28: up, filled, 57% on Se, 29% on In, 14% on Ag", "1.88: up, empty, 69% on In, 27% on Se", "1.16: down, empty, 48% on Se, 34% on In, 18% on Ag", "1.91: down, empty, 68% on In, 29% on Se"], "r²SCAN+rVV10 with spin–orbit coupling": ["0.04 (×2): filled", "0.08: filled", "0.33: empty", "1.81: empty", "1.91: empty", "1.98 (×2): empty"]}, "charge_correction_eV": 0.67, "nearest_atoms": ["Ag 0.00 -1.39 1.46", "Se 2.14 -2.07 2.64", "Se -2.14 -2.07 2.64", "In 0.00 -1.02 -1.29", "In -2.47 2.75 1.16", "In 2.48 2.75 1.16", "In 2.06 -4.42 1.47", "In -2.06 -4.42 1.47", "Se -2.02 4.84 2.63", "Se 2.02 4.84 2.63", "Se 4.08 1.40 2.65", "Se -4.08 1.40 2.65"], "next_states_found": [{"higher_by_eV": {"HSE06": 0.12}, "net_spin_μB": 1, "structure": "One Se lies 1.17 Å from the sheet's middle plane, in a hollow, with 1 Ag at 2.66 Å and 3 In at 2.69, 2.75 and 2.90 Å. One Ag lies 0.49 Å outwards and 1.15 Å sideways from a site of In, with 2 Se at 2.66 and 2.74 Å and 2 In at 2.82 and 3.11 Å. From it, that site's other neighbours are 1 In at 3.62 Å. A site of Se is empty, and around it In–In is 3.73 Å, against 4.04 Å in the perfect sheet. A site of Se is empty, and around it In–In is 4.27 Å, against 4.04 Å in the perfect sheet. The sheet bends by 0.3 Å across the cell."}, {"higher_by_eV": {"HSE06": 0.27}, "net_spin_μB": 1, "structure": "One Se lies 1.05 Å from the sheet's middle plane, with 1 Ag at 2.45 Å and 3 In at 2.70, 2.79 and 2.90 Å. One Ag lies 1.01 Å outwards and 0.66 Å sideways from a site of In, with 2 Se at 2.45 Å. From it, that site's other neighbours are 1 In at 4.00 Å. A site of Se is empty, and around it In–In is 3.60 Å, against 4.04 Å in the perfect sheet. A site of Se is empty, and around it In–In is 4.43 Å, against 4.04 Å in the perfect sheet. The sheet bends by 0.4 Å across the cell."}]}, {"charge": 0, "method": "HSE06", "net_spin_μB": 0, "structure": "One Se lies 1.45 Å inwards and 0.72 Å sideways from a site of Se, with 1 Ag at 2.71 Å and 3 In at 2.72, 2.75 and 2.84 Å. One Ag lies 0.63 Å outwards and 1.18 Å sideways from a site of In, with 2 Se at 2.71 and 2.76 Å and 2 In at 2.80 and 2.88 Å. From it, that site's other neighbours are 1 In at 3.71 Å. A site of Se is empty, and around it In–In is 3.45 Å, against 4.04 Å in the perfect sheet. The sheet bends by 0.3 Å across the cell.", "Bader_charges_e": ["Se -0.81", "Ag +0.03"], "one_electron_levels_in_the_gap_eV": {"HSE06": ["0.08: filled, 67% on Se, 32% on In", "0.29: filled, 46% on In, 45% on Se, 9% on Ag"], "r²SCAN+rVV10 with spin–orbit coupling": ["0.10 (×2): filled", "0.25 (×2): filled", "2.04 (×2): empty"]}, "nearest_atoms": ["Se -0.79 -1.06 1.08", "Ag 0.87 0.85 2.05", "In -0.97 2.98 1.44", "In 2.48 3.07 1.52", "Se 2.57 -1.24 2.67", "In 0.27 -0.50 -1.36", "In -3.39 -0.18 0.91", "In -1.28 -3.86 0.98", "In 2.62 -3.61 1.51", "Se -5.20 -1.45 2.39", "Se -3.23 1.90 2.49", "Se -3.30 -4.82 2.42", "Se -1.30 5.38 2.64", "Se 0.54 -4.87 2.59", "Se 2.63 5.46 2.70", "Se 4.64 2.10 2.76", "In 4.69 -0.27 1.59"], "next_states_found": [{"higher_by_eV": {"HSE06": 0.15}, "net_spin_μB": 0, "structure": "One Ag lies 0.67 Å outwards and 0.96 Å sideways from a site of In, with 2 Se at 2.72 Å and 2 In at 2.87 Å. From it, that site's other neighbours are 1 In at 4.51 Å. A site of Se is empty, and around it In–In is 3.36 Å, against 4.04 Å in the perfect sheet. The two sites are 2.64 Å apart. The sheet bends by 0.1 Å across the cell."}, {"higher_by_eV": {"HSE06": 0.24}, "net_spin_μB": 0, "structure": "One Ag lies 0.08 Å outwards and 0.30 Å sideways from a site of In, with 2 Se at 2.63 Å and 1 In at 2.67 Å. A site of Se is empty, and around it In–In is 4.75 Å, against 4.04 Å in the perfect sheet. The two sites are 2.64 Å apart. The sheet bends by 0.2 Å across the cell."}]}, {"charge": -1, "method": "HSE06", "net_spin_μB": 1, "structure": "One Ag lies 0.20 Å outwards and 0.72 Å sideways from a site of In, with 2 Se at 2.74 Å and 3 In at 2.91 and 2.99 (×2) Å. A site of Se is empty, and around it In–In is 3.30 Å, against 4.04 Å in the perfect sheet. The two sites are 2.64 Å apart.", "largest_moments_μB": ["In 0.28", "Se 0.13", "Ag 0.12", "Se 0.09", "Se 0.09"], "Bader_charges_e": ["Ag -0.01"], "one_electron_levels_in_the_gap_eV": {"HSE06": ["0.02: up, filled, 64% on Se, 35% on In", "0.16: up, filled, 67% on Se, 32% on In", "0.35: up, filled, 51% on Se, 43% on In, 7% on Ag", "0.79: up, filled, 47% on Se, 42% on In, 11% on Ag", "0.06: down, filled, 64% on Se, 35% on In", "0.20: down, filled, 67% on Se, 31% on In", "0.45: down, filled, 48% on In, 44% on Se, 8% on Ag", "1.58: down, empty, 45% on Se, 42% on In, 13% on Ag"], "r²SCAN+rVV10 with spin–orbit coupling": ["0.06: filled", "0.19: filled", "0.23: filled", "0.33: filled", "0.40: filled", "0.79: filled", "1.22: empty"]}, "charge_correction_eV": 0.67, "nearest_atoms": ["Ag 0.00 -0.80 1.54", "In -1.65 1.68 1.25", "In 1.65 1.68 1.25", "Se 1.90 -2.52 2.50", "Se -1.90 -2.52 2.51", "In 0.00 -1.35 -1.32", "Se -1.94 4.10 2.51", "Se 1.94 4.10 2.51", "Se 3.87 0.83 2.55", "Se -3.87 0.83 2.55", "In 1.97 -4.90 1.45", "In -1.97 -4.90 1.45", "In 4.01 -1.54 1.38", "In -4.01 -1.54 1.39"]}, {"charge": -2, "method": "HSE06", "net_spin_μB": 0, "structure": "One Ag lies 0.11 Å sideways from a site of In, with 1 In at 2.67 Å and 2 Se at 2.67 Å. A site of Se is empty, and around it In–In is 2.97 Å, against 4.04 Å in the perfect sheet. The two sites are 2.64 Å apart. Of the host's atoms, these have drawn together: In–In from 4.04 to 2.97 Å.", "Bader_charges_e": ["Ag +0.02"], "one_electron_levels_in_the_gap_eV": {"HSE06": ["0.07 (×2): filled, 66% on Se, 30% on In", "0.10 (×2): filled, 64% on Se, 33% on In", "0.27: filled, 65% on Se, 30% on In", "0.61: filled, 45% on In, 45% on Se, 10% on Ag", "0.90: filled, 46% on In, 44% on Se, 9% on Ag"], "r²SCAN+rVV10 with spin–orbit coupling": ["0.09 (×6): filled", "0.13 (×2): filled", "0.37 (×2): filled", "0.54 (×2): filled", "0.98 (×2): filled"]}, "charge_correction_eV": 2.71, "nearest_atoms": ["Ag 0.00 -1.22 1.38", "In -1.48 2.21 1.34", "In 1.49 2.22 1.33", "Se 2.02 -2.28 2.77", "Se -2.02 -2.28 2.77", "In 0.00 -0.93 -1.28", "Se 3.75 1.25 2.54", "Se -3.75 1.24 2.54", "In -2.00 -4.50 1.45", "In 2.00 -4.50 1.45", "In 3.88 -1.14 1.39", "In -3.88 -1.14 1.39", "Se -1.95 4.64 2.55", "Se 1.96 4.65 2.55"]}], "lowest_neutral_shapes_of_the_search": [{"method": "r²SCAN+rVV10, roughly, in the small cell", "above_the_lowest_eV": 0.0, "net_spin_μB": 0, "structure": "One Se lies 1.40 Å inwards and 0.71 Å sideways from a site of Se, with 1 Ag at 2.69 Å and 3 In at 2.71, 2.74 and 2.87 Å. One Ag lies 0.70 Å inwards and 1.12 Å sideways from a site of Se, with 2 Se at 2.69 and 2.76 Å and 2 In at 2.72 and 2.85 Å. A site of In is empty, and around it In–Se is 4.44 Å, against 4.67 Å in the perfect sheet. Around a taken site of Se, In–In has closed from 4.01 to 3.45 Å."}, {"method": "r²SCAN+rVV10, roughly, in the small cell", "above_the_lowest_eV": 0.16, "net_spin_μB": 0, "structure": "One Se lies 1.24 Å inwards and 0.63 Å sideways from a site of Se, with 1 Ag at 2.69 Å and 3 In at 2.73, 2.76 and 2.88 Å. One Ag lies 0.43 Å outwards and 1.24 Å sideways from a site of In, with 2 Se at 2.69 and 2.78 Å and 3 In at 2.77, 2.84 and 3.31 Å. A site of Se is empty, and around it In–In is 3.49 Å, against 4.01 Å in the perfect sheet."}, {"method": "r²SCAN+rVV10, roughly, in the small cell", "above_the_lowest_eV": 0.18, "net_spin_μB": 0, "structure": "One Ag lies 0.06 Å outwards and 0.36 Å sideways from a site of In, with 2 Se at 2.61 and 2.63 Å and 1 In at 2.63 Å. A site of Se is empty, and around it In–In is 4.61 Å, against 4.01 Å in the perfect sheet. The two sites are 2.64 Å apart."}, {"method": "r²SCAN+rVV10, roughly, in the small cell", "above_the_lowest_eV": 0.28, "net_spin_μB": 0, "structure": "One Ag lies 0.19 Å outwards and 0.88 Å sideways from a site of In, with 2 Se at 2.71 Å and 3 In at 2.80, 2.94 and 3.00 Å. A site of Se is empty, and around it In–In is 3.57 Å, against 4.01 Å in the perfect sheet. The two sites are 2.65 Å apart."}], "run_times": ["r²SCAN+rVV10 single point in our DFT code (36 atoms): 12 s on 4 vCPUs (AMD EPYC).", "r²SCAN+rVV10 rough relaxations of the search, up to eight in turn, in our DFT code, 19 runs (35 atoms): 50 to 838 s each on 4 vCPUs (AMD EPYC 9755).", "relaxations with a learned potential, and not DFT (35 atoms): 8 s on one shared H100.", "r²SCAN+rVV10 single point in our DFT code, 7 runs (143 to 144 atoms): 79 to 392 s each on 16 vCPUs (AMD EPYC, AMD EPYC 9755).", "r²SCAN+rVV10 relaxation in our DFT code, 16 runs (143 atoms): 260 to 1,125 s each on 16 vCPUs (AMD EPYC 9755, Intel Xeon 6975P-C).", "HSE06 single point in our DFT code (144 atoms): 15 s on one H200.", "HSE06 relaxation in our DFT code, 19 runs (143 atoms): 16 to 41 s each on one H100.", "HSE06 search for a lower electronic state in our DFT code, 5 runs (143 atoms): 51 to 62 s each on one H100.", "r²SCAN+rVV10 search for a lower electronic state in our DFT code, 5 runs (143 atoms): 661 to 958 s each on 16 vCPUs (AMD EPYC 9755).", "screened hybrid single point in our DFT code (144 atoms): 53 s on one H200.", "screened hybrid single point with a search for a lower electronic state in our DFT code, 5 runs (143 atoms): 78 to 181 s each on one H100.", "rev-vdW-DF2 single point in our DFT code (144 atoms): 48 s on 16 vCPUs (AMD EPYC).", "rev-vdW-DF2 relaxation with a search for a lower electronic state in our DFT code, 5 runs (143 atoms): 177 to 720 s each on 16 vCPUs (AMD EPYC 9755).", "r²SCAN+rVV10 spin–orbit single point in our DFT code (144 atoms): 18 s on one H200.", "r²SCAN+rVV10 spin–orbit single point with a search for a lower electronic state in our DFT code, 5 runs (143 atoms): 30 to 52 s each on one H100."]}